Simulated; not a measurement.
{"material": "amorphous Sn₄₆In₂₇Zr₂₇ oxide", "nominal_atomic_percent": {"In": 9.42, "O": 65.1, "Sn": 16.06, "Zr": 9.42}, "how_its_cells_were_made": "The learned potential PET-MAD-S 1.6 cooled 6 melts of about 100 atoms (starting temperature 3700 to 4300 K) at 81 to 95 K/ps, with its pressure corrected to DFT's, to 45% of their starting temperature, and then to 300 K in a few ps. VASP, in r²SCAN+rVV10 without spin, then relaxed each glass's atoms and volume at 0 K. Springs kept the hot anions from pairing. So fast a quench leaves more disorder than a real glass has, and the composition may really crystallise or unmix.", "cell": "Number 2 of 6. One cell's values scatter about the glass's.", "atoms_in_the_cell": {"In": 10, "O": 67, "Sn": 16, "Zr": 10}, "structure": {"method": "A learned potential's quench, last relaxed in r²SCAN+rVV10 by our DFT code.", "cubic_cell_side_angstrom": 10.924, "positions_angstrom": {"In": [[2.4, 4.26, 4.04], [9.44, 6.61, 8.0], [3.73, 2.42, 1.3], [9.88, 4.22, 2.95], [3.5, 8.89, 10.04], [0.57, 3.7, 0.25], [4.21, 7.62, 4.17], [2.44, 7.33, 7.32], [10.42, 1.28, 5.54], [8.58, 1.07, 1.36]], "O": [[4.18, 8.08, 6.27], [0.2, 10.41, 9.07], [7.92, 7.71, 2.7], [7.49, 2.18, 5.74], [0.39, 7.7, 8.24], [4.65, 3.57, 8.12], [0.58, 5.28, 3.92], [10.09, 2.66, 7.18], [10.35, 2.46, 1.75], [9.57, 7.94, 6.22], [4.23, 3.16, 4.84], [7.06, 0.54, 8.83], [2.85, 0.59, 2.22], [0.54, 10.38, 6.36], [9.86, 6.59, 10.0], [7.5, 2.54, 2.45], [3.32, 5.97, 3.23], [5.45, 8.99, 8.68], [7.77, 3.4, 8.12], [7.29, 7.93, 10.9], [0.89, 4.77, 9.24], [6.84, 4.38, 4.74], [4.3, 7.95, 0.75], [7.63, 5.84, 7.3], [10.35, 5.24, 6.63], [3.43, 0.22, 10.11], [4.65, 0.95, 7.77], [0.83, 0.53, 4.12], [1.69, 3.0, 5.62], [7.36, 5.1, 10.42], [10.74, 2.22, 9.71], [2.23, 5.48, 0.42], [7.59, 10.25, 2.06], [5.27, 9.31, 3.32], [1.48, 7.6, 5.52], [9.69, 3.06, 4.65], [5.2, 6.24, 8.01], [5.84, 0.69, 4.79], [2.82, 6.83, 9.29], [5.68, 6.76, 2.37], [8.92, 10.66, 4.58], [1.39, 8.55, 10.92], [1.92, 3.1, 2.32], [2.85, 9.23, 3.77], [8.93, 10.67, 10.44], [7.91, 5.08, 2.05], [9.05, 0.23, 7.23], [1.03, 0.49, 0.38], [5.86, 10.28, 0.06], [3.4, 0.32, 5.67], [2.75, 9.43, 8.11], [2.48, 2.85, 10.51], [6.13, 7.06, 5.08], [8.12, 2.43, 10.74], [2.09, 2.41, 8.01], [8.34, 8.57, 8.29], [5.07, 4.13, 1.93], [5.06, 1.52, 2.62], [9.79, 8.31, 1.13], [10.34, 5.22, 1.13], [8.94, 5.71, 4.51], [6.31, 9.61, 6.4], [4.72, 5.11, 10.39], [10.7, 8.42, 3.78], [10.27, 10.72, 2.01], [2.48, 5.1, 7.2], [5.39, 2.48, 10.8]], "Sn": [[4.35, 9.99, 7.05], [10.21, 9.4, 7.56], [0.96, 1.21, 2.27], [0.97, 6.73, 10.18], [7.11, 6.07, 3.67], [10.72, 9.8, 0.13], [7.29, 9.57, 9.68], [6.29, 4.74, 8.73], [7.46, 0.18, 5.88], [5.28, 0.88, 9.7], [9.12, 9.33, 2.97], [4.1, 5.93, 1.29], [10.65, 6.7, 5.01], [6.81, 3.67, 0.86], [0.81, 3.91, 7.26], [1.2, 9.51, 4.72]], "Zr": [[1.61, 1.01, 9.45], [4.15, 0.02, 3.69], [6.15, 8.75, 1.59], [3.14, 4.62, 9.26], [6.31, 7.54, 7.04], [8.47, 3.98, 6.05], [6.13, 2.56, 4.02], [8.9, 1.82, 8.92], [8.69, 6.57, 0.72], [3.62, 2.37, 6.58]]}}, "density": {"method": "The volume that VASP's r²SCAN+rVV10 gave after the learned potential's quench.", "known_error": "It was 4% from the measured density (root mean square) in 45 oxide glasses and dense films.", "g_per_cm3": 6.41}, "thermal_conductivity": {"method": "Calculated by the harmonic theory of Allen and Feldman, in r²SCAN+rVV10 without spin, by our plane-wave PAW DFT code. That relaxed the cell's atoms again at its volume, to 0.003 eV/Å, and found its force constants by perturbation theory, at 500 eV and Γ. They were interpolated to 4×4×4 wavevectors, with the long-ranged forces of the Born charges. A mode's diffusivity sums its couplings to the others by the heat flux, and we gave that sum's delta function a Gaussian's standard deviation of 1.1 meV, which is four spacings of the lower half of the modes. The modes have Bose–Einstein statistics, and the structure is frozen at every temperature. Anharmonicity, the long free paths of sound waves, any electrons' heat and a film's interfaces are left out.", "known_error": "It usually reads low, and it failed its check on films. For about 55 bulk oxide glasses at room temperature, it gave a median 0.8 of the measured value, and 0.65 to 1.1 for eight in ten. About a quarter of those were measured as diffusivities, which we multiplied by our own heat capacities. For 19 oxide and nitride films the median was 0.8 too, but that range was 0.5 to 1.6, and it predicted the changes between one laboratory's films no better than assuming none. In–Zn and In–Ga–Zn oxides read 0.45 to 0.75, and no oxide of Hf or Zr could be checked. Other temperatures are nearly unchecked, and the cold values can be much lower still, as Si₃N₄'s was at 100 K.", "at_300_k_w_per_m_k": 0.901, "along_x_y_and_z_at_300_k_w_per_m_k": [0.901, 0.93, 0.871], "by_temperature_w_per_m_k": {"100 K": 0.451, "150 K": 0.626, "200 K": 0.751, "250 K": 0.839, "300 K": 0.901, "400 K": 0.977, "500 K": 1.02, "600 K": 1.04}}, "dielectric_response": {"method": "Perturbation theory in r²SCAN+rVV10 by our DFT code, on a shifted 2×2×2 mesh, with the ions' part from the harmonic modes at Γ. One soft mode can dominate that part in a cell.", "known_error": "These weren't themselves checked against measurements. In 356 oxide cells both constants were a median 2% above those of a method in VASP, whose static constant erred by about 25% against measured oxides. That one was 1.6 to 1.8 times too high for five of nine films with much La or Zr, and only 0.4 to 0.6 of the four highest measured constants, those of Nb₂O₅, SrTa₂O₆, LaLuO₃ and a bismuth borate.", "electronic_dielectric_constant": 4.43, "static_dielectric_constant": 16.4, "mean_born_charges_e": {"In": 3.41, "O": -2.26, "Sn": 4.16, "Zr": 5.06}}, "run_times": ["r²SCAN+rVV10 relaxation, perturbation theory with a field and Allen–Feldman sums in our DFT code (103 atoms): 808 s on 16 vCPUs (AMD EPYC)."]}